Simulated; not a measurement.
{"formula": "CuGeO3", "space_group": "Pmma", "property": "effective masses", "method": {"name": "r²SCAN+rVV10 without spin–orbit coupling or phonons, as the bare bands' conductivity masses, averaged over each edge's carriers at 300 K", "program": "Our DFT code and BoltzTraP2 26.3.1", "known_error": "We have no test on magnets or on bands as narrow as its electrons' and holes', whose masses depend strongly on the functional, and whose real carriers often hop as small polarons."}, "notes": ["A carrier's mass is the harmonic mean over directions.", "The distance to the next band is the least at one k-point, among the states within 0.1 eV of the edge.", "The moments are held in their order, which a real crystal may have lost at 300 K. Another order, even of nearly the same energy, can halve or double a heavy mass.", "The remaining notes are on the crystal's structure and ground state.", "Without a U, the gap in r²SCAN+rVV10 of a compound with moments on an open d shell can be several times too narrow.", "r²SCAN+rVV10 can choose the wrong magnetic order, or give one to a crystal that really has none."], "caution": "Some of these results are doubtful; see the notes after them.", "structure": {"cell": {"a": 8.23, "b": 2.947, "c": 4.819}, "sites": [["Cu", "2a", 0, 0, 0], ["Ge", "2f", 0.25, 0.5, 0.4337], ["O", "2e", 0.25, 0, 0.6403], ["O", "4j", 0.0776, 0.5, 0.2222]], "relaxed_in": "r²SCAN+rVV10", "starting_structure": "a calculated one from the Materials Project"}, "values": {"electron_mass_mₑ": 3.7, "electron_masses_by_direction_mₑ": {"along b": 1.4, "along c": 16, "along a": 30}, "electron_density_of_states_mass_mₑ": 9.9, "effective_density_of_conduction_states_at_300_K_per_cm3": 7.8e+20, "distance_to_the_next_conduction_band_of_its_spin_eV": 0.0, "hole_mass_mₑ": 3.6, "hole_masses_by_direction_mₑ": {"along b": 1.9, "along c": 3.5, "along a": 27}, "hole_density_of_states_mass_mₑ": 5.4, "effective_density_of_valence_states_at_300_K_per_cm3": 3.1e+20, "distance_to_the_next_valence_band_of_its_spin_eV": 0.0}, "ground_state": {"method": "r²SCAN+rVV10", "program": "our DFT code", "energy_above_hull_meV_per_atom": 61, "magnetic_order": "antiferromagnetic"}, "notes_on_the_results": {"notes": ["HSE06 puts a band edge in another valley, so the masses may differ from these.", "The gap of these bands, 1.65 eV, is well under HSE06's, 3.87, but HSE06 can overstate the gaps of such compounds, so either may be the nearer.", "The magnetic cell is twice as large as the crystal's primitive cell. That folds the bands, so the next band can be the same one, brought from another wavevector.", "The remaining notes are on the crystal's structure and ground state.", "The crystal's relaxation began in space group Pmna with 20 atoms in the primitive cell, and ended within 0.03 Å of the higher symmetry of space group Pmma.", "An estimate puts this formula's other structure higher. It rests on a stored DFT result in VASP's r²SCAN+rVV10, shifted by a fit to the scale of our DFT code's r²SCAN+rVV10. Only the shift depends on a structure that a learned potential relaxed."]}, "run_times": {"this_property": ["Our DFT code, r²SCAN+rVV10 single point with band energies, 7 runs (20 atoms, 180 k-points, spin-polarised): from 13 s (bands at 1 k-point) to 43 s (bands at 320 k-points) on 16 vCPUs (AMD EPYC), summing to 3.4 min.", "BoltzTraP2, band interpolation and Boltzmann transport (20 atoms, 16 bands, 582 irreducible k-points): 28 s on 4 vCPUs (AMD EPYC).", "Together these used 55 vCPU-minutes."]}}